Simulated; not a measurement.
{"film": "amorphous In–Al oxide (In:Al = 2:1)", "defect": "one added H", "series": "Added H atoms in amorphous In–Al oxide (In:Al = 2:1), from site to site", "method": "Plane-wave PAW DFT in our DFT code, at the one k-point (¼, ¼, ¼) and at the film's own fixed lattice. r²SCAN found the structures, with the middle of a smooth cutoff at 330 eV in the searches and then at 540 eV. HSE06, DD-PBE0 and HISS are single points at those structures, at 510 eV. DD-PBE0 has 1/ε∞ = 0.284 of exact exchange, by the film's calculated ε∞, and HISS is a double range-separated hybrid. An even number of electrons was relaxed without spin, and then tested for a lower magnetic state in r²SCAN, but in the hybrids only at saddles with a narrow gap. \"HSE06, relaxed\" is no single point, but has each structure converged again in HSE06. At each charge DFT relaxed starting structures about the site, and for a full shell that stayed there a learned potential proposed more. The lowest form at the site was taken, which needn't be the lowest in the cell. Where hops were searched, it then settled, step by step, into any lower minimum that it reaches with its electrons kept, either over less than 0.2 eV or, if that minimum is no hop away, by a way no higher than its lowest hop. Values are for the settled form unless they say otherwise. H was searched throughout one sphere, of radius 3.5 Å about an O, so its forms lie at different places. At +1 it's a hydroxyl. At −1 it was searched as H⁻ on metal, and separately as a hydroxyl beside two electrons that metals trap within 4.2 Å of the H, and a level takes the lower of those in each method unless it says otherwise. That second search mostly began by drawing two metals together as the O between them made way, or by making room for a lone pair on any Sn, Sb or Ge. It had no learned potential, hops or settling, so how fast its form arises is unknown, and charge 0 wasn't started from it. A formation energy has the Fermi level at the conduction edge, counts O from ½O₂ and H from ½H₂ at rest, and has Kumagai and Oba's correction for a charge's images. A level (q/q′) is the Fermi level at which those charges tie. Levels are counted from the same method's conduction edge in the perfect cell, with its atoms at rest, so a negative one is in the gap and a positive one in the band. That edge is at Γ, from a 2×2×2 mesh. Electrons that spread over more than a quarter of the atoms are the band's, and give no value. Atoms' shares and charges, lengths and harmonic wavenumbers are r²SCAN's. A free energy adds the ideal gas and three modes for each atom that comes or goes, and no other change in the film's vibrations or edges. To see whether the glass itself had relaxed, each full shell's form was undone, with any missing O put back in the best of up to 25 holes. A form one hop away wasn't, and may include such a gain. It's the end of one of the lowest few hops, and others may end lower. A metal counts as bonded to O and to H within 2.65 and 2.45 Å for In and 2.35 and 2.2 Å for Al. A bond to O is broken or made if it passes that by 0.15 Å on both sides. Coordinates are in Å from the O, the vacant site, the H or the middle of two H.", "film's_making": "The film is modelled by 6 cubic and periodic cells of 150 atoms, with no surface and no hydrogen of their own. They're fully oxidised (In at +3, Al at +3), so no cation dopes them, and they have no carriers. A learned potential cooled each from a melt, at 30 K/ps from 1,900 to 700 K, at no pressure. Its cations began mixed at random, and cells so small can't show whether they would separate. r²SCAN relaxed the cells to zero pressure, though a cube keeps a shear stress, mostly of 1 to 2 GPa, and aged them: it put a vacancy (neutral, and +2) or a proton at each O, or a hydride beside each metal atom, relaxed, undid that and relaxed again, and kept forms that were over 0.04 eV lower with no O–O or metal–metal bond. A wider search can still find lower ones. A sputtered or ALD film isn't made so, and its structure may differ.", "known_errors": "A random sample of defects was repeated, across some tens of amorphous oxides of In or Sn with various other cations. At the same structures, 34 r²SCAN levels differed in VASP by 0.03 eV, and 70 formation energies by 0.05 (root mean squares; 2 and 4% of the gap). From each method's conduction edge, 136 levels lay on average 0.53 eV higher in r²SCAN than in the RPA with G₀W₀'s edge, and 0.38 higher in HSE06 (20 and 14% of G₀W₀'s gap). DD-PBE0's and HISS's differed from the RPA's by 2 and 4% of it (root mean squares), though their gaps are 19 and 23% wider. None of those was a one-electron level, or that of a hydroxyl's own search. At 16 sites in ten oxides with other cations than In, Ga and Zn, about 50% more starts were added to r²SCAN's search for a hydroxyl at −1. Fourteen kept their energy within 0.05 eV. One came out 0.09 eV higher, and one 0.74 lower, which lowers its level by about a third of r²SCAN's gap. The following tests are of the same methods in amorphous In–Ga–Zn oxides. At 34 sites r²SCAN's search was repeated with twice the effort and another seed. Of their 60 forms, 49 kept their energy within 0.05 eV. Seven came out lower, by up to 0.4 eV (about 30% of r²SCAN's gap), and four higher, by up to 0.75. Forms in five compositions were relaxed again in cells eight times as large, in r²SCAN at the lower cutoff and with no new search. Some bare vacancies then gave their electrons to the band, and fell by 0.4 to 1.5 eV (30% of r²SCAN's gap or more), so the small cell can hold forms that a film wouldn't. They were all three neutral ones whose filled level lay within 0.3 eV of the conduction edge, three of 13 from there to 0.7, and seven of nine at +1 within 0.6, but none of 13 deeper forms. With electrons kept at the defect, 39 levels moved by 0.05 eV (root mean square; 4% of that gap), and 81 formation energies by 0.06, but 20 others, in which more than five atoms move over 0.5 Å, by 0.18 (15%). Those tests were made before the hydroxyl was searched at −1. With about twice the starts its energy stayed within 0.05 eV at 17 of 24 sites, fell at six, by up to 0.3 eV (about 25% of r²SCAN's gap), and rose at one, by 0.4. A site then also starts from the whole cell's other minima, which lowered about one in eight, by a median of 0.3 eV and up to 1.2. Others may be missed by as much. In cells eight times as large, 20 forms with two electrons trapped beside one H were relaxed again too. Five of the nine whose filled level lay over r²SCAN's conduction edge or within 0.3 eV of it gave them to the band, but none of 11 deeper ones. With their electrons kept, their levels moved by 0.05 eV (root mean square; 3% of r²SCAN's gap). With the hydroxyl, 13 r²SCAN levels differed in VASP by 0.02 eV (2% of the gap), and 11 lay on average 0.57 eV over the RPA's, HSE06's 0.36 over, DD-PBE0's 0.04 under and HISS's 0.06 over (19, 12, 1 and 2% of G₀W₀'s gap). The correction for images puts its whole charge at the H, which by a model of two point charges lowers its level by about 0.02 eV.", "lab_check": "Nothing that this method gives for defects in this film has been checked against measurements. Against six measured amorphous oxides with Sn or Mg, HSE06's gaps were on average 31% too narrow, and HISS's and DD-PBE0's 12 and 15% off (root mean squares). What follows is of the same method in oxides of In, Ga and Zn alone. We found no measured thermodynamic level or formation energy of this defect in an amorphous film, so those and their trends with composition are unchecked. r²SCAN and HSE06 make H a shallow donor in crystalline ZnO, In₂O₃ and β-Ga₂O₃, as H or muonium is observed to be, while DD-PBE0 and HISS put its (+1/−1) level 0.3 eV under β-Ga₂O₃'s conduction edge. In dense amorphous InGaZnO₄ each method makes the lowest H⁺ stabler than the lowest H⁻ up to the conduction edge, in all eight cells, and in HSE06 no neutral atom was stable at any of 58 sites, as measured carriers and muons imply. A hydroxyl beside two trapped electrons, which was searched after that check, is stabler than the cell's lowest H⁺ at the edge in one of them in DD-PBE0 and HISS, and in none in r²SCAN or HSE06. With no bar set, H⁻'s filled level there (at the 50 or so sites where it stood out from the valence band) was on average 27% shallower in HSE06 than a measured state that grows with H but may be OH's, and 3 to 6% deeper in HISS and DD-PBE0. Five of hydrogen's harmonic wavenumbers in crystalline ZnO and In₂O₃ were 5.3% from measured ones in r²SCAN (root mean square, with the stretches' anharmonicity taken out), which just misses our bar of 5%. HSE06's gap of amorphous InGaZnO₄ is 21% under measured ones, and DD-PBE0's and HISS's are 8 to 9% over.", "cell": {"atoms": "In40 Al20 O90", "side_Å": 12.38, "film's_density_g/cm³": 5.73}, "site": "cell 2, site 137, an O that was chosen at random, apart from its cell's others", "cell's_gap_eV": {"r²SCAN": 1.63, "HSE06": 2.62, "DD-PBE0": 3.65, "HISS": 3.57, "HSE06, relaxed": 2.62}, "calculated_static_permittivity_in_the_correction": 13.7, "charges": [{"charge": "+1", "starting_structures": "61, of which 16 went to another place or bonding", "hydrogen_is": "a hydroxyl", "hydrogen": [{"nearest_O_Å": 0.969, "next_O_Å": 2.4, "between_those_O_Å": 3.29, "nearest_O's_metals": "Al at 1.97 Å (5 O), In at 2.25 Å (6 O), In at 2.60 Å (6 O)", "Bader_charge_e": 0.56}], "from_the_chosen_site_Å": 2.95, "film's_change": {"furthest_move": "O by 0.55 Å", "move_over_0.5_Å": "1 O", "bonds_broken": "1 In–O"}, "atoms_within_3.5_Å_xyz": "H 0.00 0.00 0.00; O 0.43 0.86 -0.13; O -0.23 -2.08 1.17; Al 2.21 0.95 0.68; O 1.65 -0.29 1.96; In -0.34 -0.38 2.63; O -1.03 -1.92 -1.75; In -0.70 2.67 0.60; In -2.34 -0.06 -1.85; In 2.05 -2.07 0.62; O -1.23 1.48 2.29; O 2.97 -0.38 -0.24; In 1.95 0.95 -2.25; O -0.72 0.33 -3.14; Al -0.65 -3.22 -0.31; O -3.32 0.06 0.07; O 2.51 2.18 -0.62", "H's_wavenumbers_cm⁻¹": [3664, 892, 743], "formation_energy_eV": {"r²SCAN": -0.63, "HSE06": -0.52, "DD-PBE0": -0.11, "HISS": -0.23, "HSE06, relaxed": -0.49}, "of_which_the_images'_correction_in_r²SCAN_eV": 0.13, "to_add_for_a_free_energy_eV": {"for its H, against 0.05 bar of H₂": {"100 °C": 0.44}}}, {"charge": "0", "searched_without": "any start from the hydroxyl beside trapped electrons, which with one electron may be a form too, and the lowest", "starting_structures": "2, of which 2 gave electrons to the conduction band", "no_form": "r²SCAN found none here, and the hybrids weren't tried."}, {"charge": "−1", "searched_as": "H⁻ on metal", "starting_structures": "45, of which 11 went to another place or bonding and 10 gave electrons to the conduction band", "hydrogen_is": "H on metal", "hydrogen": [{"nearest_O_Å": 2.538, "its_metals": "In at 1.91 Å (5 O), In at 2.17 Å (5 O)", "Bader_charge_e": -0.48}], "from_the_chosen_site_Å": 3.31, "film's_change": {"furthest_move": "O by 0.54 Å", "move_over_0.5_Å": "1 O", "bonds_broken": "1 In–O", "bonds_made": "1 In–O"}, "atoms_within_3.5_Å_xyz": "H 0.00 0.00 0.00; In -1.50 1.18 -0.07; In -0.16 -1.24 1.77; O -1.77 0.04 1.81; O 1.61 0.08 2.03; O 0.80 0.95 -2.34; In 2.16 -0.40 -1.50; O -2.50 0.04 -1.53; Al 2.14 1.63 1.40; O 1.21 -2.24 -1.71; O 2.78 1.38 -0.30; O -0.71 2.96 -1.07; O 1.39 -2.62 1.33; O 1.01 2.93 1.39", "H's_wavenumbers_cm⁻¹": [1181, 918, 560], "highest_filled_Kohn–Sham_level_with_over_8%_on_H,_where_near_or_over_the_valence_edge_eV": {"r²SCAN": -1.33, "HSE06": -2.16, "DD-PBE0": -3.15, "HISS": -2.96, "HSE06, relaxed": -2.2}, "formation_energy_eV": {"r²SCAN": 0.9, "HSE06": 0.76, "DD-PBE0": 0.31, "HISS": 0.36, "HSE06, relaxed": 0.73}, "of_which_the_images'_correction_in_r²SCAN_eV": 0.12, "a_lower_form_one_hop_away": {"hop": "from H on metal to a hydroxyl", "barrier_in_r²SCAN_eV": 1.15, "formation_energy_eV": {"r²SCAN": 0.34, "HSE06": 0.05, "DD-PBE0": -0.39, "HISS": -0.31, "HSE06, relaxed": 0.0}}, "to_add_for_a_free_energy_eV": {"for its H, against 0.05 bar of H₂": {"100 °C": 0.28, "250 °C": 0.4}}}, {"charge": "−1", "searched_as": "a hydroxyl beside two trapped electrons", "starting_structures": "71, of which 28 gave electrons to the conduction band, 19 went to another place or bonding and 5 trapped their charge elsewhere in the film", "hydrogen_is": "a hydroxyl", "hydrogen": [{"nearest_O_Å": 0.988, "next_O_Å": 1.76, "between_those_O_Å": 2.72, "nearest_O's_metals": "Al at 1.93 Å (6 O), In at 2.15 Å (5 O)", "Bader_charge_e": 0.61}], "trapped_electrons": {"of_the_highest_filled_level": "In with 4 O has 20% (and gains 0.56 e), In with 4 O has 18% (and gains 0.52 e)", "closest_of_those_metals": "In–In at 2.63 Å, against 3.33 in the perfect film"}, "from_the_chosen_site_Å": 3.15, "film's_change": {"furthest_move": "In by 1.13 Å", "move_over_0.5_Å": "1 In and 3 O", "bonds_broken": "4 In–O and 1 Al–O", "bonds_made": "2 In–O"}, "atoms_within_3.5_Å_xyz": "H 0.00 0.00 0.00; O -0.58 -0.69 -0.41; O 0.71 1.54 0.48; O 0.07 -1.51 1.97; In -2.15 0.57 -1.15; Al -0.49 -2.45 0.38; O -0.50 1.05 -2.45; O 1.30 -2.61 -0.10; In 2.26 -1.36 1.25; In 2.03 1.62 -1.51; In 0.42 -0.98 -2.85; Al 2.37 1.65 1.29; O 2.21 -0.24 -2.26; In -0.16 0.25 3.16; O 1.87 0.40 2.60; O 3.19 0.33 0.39; O -2.35 -2.35 0.41; O -3.19 0.79 0.77; In -0.45 3.19 1.14", "H's_wavenumbers_cm⁻¹": [3235, 1174, 839], "trapped_electrons'_Kohn–Sham_level_eV": {"r²SCAN": -0.29, "HSE06": -0.84, "DD-PBE0": -1.75, "HISS": -1.37, "HSE06, relaxed": -0.95}, "formation_energy_eV": {"r²SCAN": 0.22, "HSE06": -0.14, "DD-PBE0": -0.59, "HISS": -0.57, "HSE06, relaxed": -0.16}, "of_which_the_images'_correction_in_r²SCAN_eV": 0.1, "to_add_for_a_free_energy_eV": {"for its H, against 0.05 bar of H₂": {"100 °C": 0.44}}, "relaxed_at_+1,_in_r²SCAN_at_the_lower_cutoff": {"over_the_form_given_at_+1_eV": 0.58, "film's_furthest_atom_from_its_first_place_Å": 0.59}}], "level_(+1/−1)_from_the_conduction_edge_eV": {"r²SCAN": 0.42, "HSE06": 0.19, "DD-PBE0": -0.24, "HISS": -0.17, "HSE06, relaxed": 0.16}, "that_level_with_each_form_at_−1_eV": {"searched as H⁻ on metal": {"r²SCAN": 0.77, "HSE06": 0.64, "DD-PBE0": 0.21, "HISS": 0.29, "HSE06, relaxed": 0.61}, "searched as a hydroxyl beside two trapped electrons": {"r²SCAN": 0.42, "HSE06": 0.19, "DD-PBE0": -0.24, "HISS": -0.17, "HSE06, relaxed": 0.16}}, "that_level_with_the_lower_forms_one_hop_away_eV": {"r²SCAN": 0.42, "HSE06": 0.19, "DD-PBE0": -0.24, "HISS": -0.17, "HSE06, relaxed": 0.16}, "stable_charge_at_the_conduction_edge,_before_any_hop": {"r²SCAN": "+1", "HSE06": "+1", "DD-PBE0": "−1", "HISS": "−1", "HSE06, relaxed": "+1"}, "those_methods_agree_on_it": false, "notes": ["In the second form at −1, in r²SCAN, the highest filled level lies over the conduction edge or within 0.3 eV of it, so in a larger cell the band may take its electrons."], "note_on_the_runs": "A run of rough relaxations has up to four, with the time of all and the steps of the longest.", "run_times": ["rough r²SCAN relaxations of a search, in our DFT code, 53 runs (150 to 151 atoms): 47 to 1,620 s each on 4 vCPUs (AMD EPYC, AMD EPYC 9755, Intel Xeon).", "relaxations with a learned potential, and not DFT, 2 runs (151 atoms): 7 to 8 s each on one shared H100.", "r²SCAN relaxation and single point, in our DFT code, 7 runs (150 to 151 atoms): 120 to 364 s each on 8 vCPUs (AMD EPYC, AMD EPYC 9755, Intel Xeon).", "single points in HSE06, DD-PBE0, HISS, with the search for lower states, in our DFT code, 3 runs (150 to 151 atoms): 37 to 50 s each on one H100.", "HSE06 relaxation and single point, in our DFT code, 3 runs (150 to 151 atoms): 20 to 21 s each on one H100.", "r²SCAN force constants by finite differences, in our DFT code, 3 runs (151 atoms): 139 to 395 s each on 8 vCPUs (AMD EPYC, AMD EPYC 9755).", "the molecule H₂ in each method, in our DFT code (2 atoms): 43 s on one H200.", "single points in HSE06, DD-PBE0, HISS, with the search for lower states, in our DFT code (151 atoms): 852 s on 16 vCPUs (Intel Xeon 6975P-C).", "HSE06 relaxation and single point, in our DFT code (151 atoms): 598 s on 16 vCPUs (AMD EPYC 9755).", "single points in r²SCAN, HSE06, DD-PBE0, HISS, with the search for lower states, in our DFT code (150 atoms): 88 s on one H100.", "single points in HSE06, with the search for lower states, in our DFT code (150 atoms): 33 s on one H100."]}